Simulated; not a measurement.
{"formula": "Ta0.25Zr0.75Ir3", "space_group": "Pm-3m", "property": "random alloy", "of": {"alloy": "Ta1-xZrxIr3", "x": 0.75}, "method": {"name": "r²SCAN on a special quasirandom cell of 64 atoms, at 0 K and without the entropy of mixing", "program": "The DFT code, and icet 4.0 for the arrangement", "known_error": "We have no test on such alloys, and in our tests on eight alloys of two metals, the mixing energy missed the measured or fitted one by 17 meV per atom on average, and by 48 in Cu–Au."}, "notes": ["Neither end member was found to have moments, and the cell was calculated without spin.", "The cell holds only 4 Ta atoms, so it is a rough stand-in for a random alloy.", "The distances are means over each shared site's 12 nearest atoms.", "The formation energy is relative to ω-Zr (lower in r²SCAN than its usual form), bcc Ta and fcc Ir.", "Our list of phases has no other structure of this formula, so none was compared."], "structure": {"cell": {"a": 3.941}, "sites": [[{"Ta": 0.25, "Zr": 0.75}, "1a", 0, 0, 0], ["Ir", "3c", 0, 0.5, 0.5]], "relaxed_in": "r²SCAN", "starting_structure": "one between the relaxed TaIr3 and ZrIr3, both begun in the structure of TaIr3, which is a measured one from the Crystallography Open Database"}, "values": {"mixing_energy_meV_per_atom": -7.4, "interaction_parameter_eV_per_shared_site": -0.158, "formation_energy_eV_per_atom": -0.797, "density_g_per_cm3": 18.73, "volume_Å3_per_atom": 15.3, "volume_above_vegards_law_percent": 0.0, "mean_nearest_neighbour_distances_Å": {"Ta–Ir": 2.76, "Zr–Ir": 2.8}}, "ground_state": {"method": "r²SCAN", "program": "dft", "energy_above_hull_meV_per_atom": 0}, "notes_on_the_results": {"notes": ["Among measured and predicted phases the hull is of ZrIr3 (Pm-3m) and ZrTaIr6 (P4/mmm), and lies 5 meV per atom below the end members in this structure, from which the mixing energy is taken. The alloy lies below that hull.", "The mixing energy takes the end members on their usual meshes, and would be −7.3 meV per atom with them on the cell's own k-points. In our tests on small cells of metals, the k-points left errors of up to 4 meV per atom in the mixing energy.", "The structure is the supercell's average, in TaIr3's symmetry, and the atoms lie up to 0.05 Å from its sites. A learned potential took the relaxation's first steps, and DFT finished it."]}, "run_times": {"this_property": ["r²SCAN single point, 17 runs: from 4 s (4 atoms, 9×9×9 k-mesh, light settings) to 14 s (8 atoms, 432 k-points, spin-polarised, light settings) on 4 vCPUs (AMD EPYC), summing to 1.8 min.", "r²SCAN single point (64 atoms, 5×5×5 k-mesh): 6.2 min on 16 vCPUs (AMD EPYC).", "r²SCAN relaxation, 4 runs (4 atoms, 4 steps): from 5 s (686 k-points) to 11 s (3,456 k-points) on 4 vCPUs (AMD EPYC), summing to 33 s.", "r²SCAN relaxation (64 atoms, 60 k-points, 4 steps): 5.0 min on 16 vCPUs (AMD EPYC).", "r²SCAN single point with band energies, 2 runs (4 atoms, 686 k-points, bands at 140 k-points): 5 to 6 s each on 4 vCPUs (AMD EPYC).", "r²SCAN single point with density of states (4 atoms, 2,916 k-points): 6 s on 4 vCPUs (AMD EPYC).", "r²SCAN+SOC single point with density of states (4 atoms, 2,916 k-points): 8 s on 16 vCPUs (AMD EPYC).", "The learned potential PET-MAD, first guess at the structure, which DFT may not use (4 atoms): 9 s on 4 vCPUs (Intel Xeon).", "The learned potential PET-MAD, relaxations of the shaken end members, with the choice of their supercell (64 atoms): 22 s on 4 vCPUs (Intel Xeon).", "icet and the learned potential PET-MAD, search for a special quasirandom structure, and its relaxation to start DFT from (64 atoms): 20 s on 4 vCPUs (Intel Xeon).", "Together these used 3.3 vCPU-hours.", "Of these, the runs added for a random alloy's supercell (methods run: r²SCAN, a learned potential) used 3.2 vCPU-hours.", "A calculation may also rest on runs that weren't added for it.", "Its runs, timed or not, include those on its pure end members."]}}